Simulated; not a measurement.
{"formula": "Nb2Pt9Ag", "space_group": "P4/mmm", "property": "plasma frequency and Fermi velocity", "method": {"name": "r²SCAN", "program": "The DFT code and BoltzTraP2 26.3.1", "known_error": "In our tests on 28 metals, its plasma frequencies missed the measured ones by 13% in the median and were mostly too high, most of all in the magnets Fe and FeSn, at 1.7 and 2.6 times the measured."}, "notes": ["BoltzTraP2 interpolated the bands from 1734 irreducible k-points. The sums over the Fermi surface are at 300 K, without spin–orbit coupling. The plasma frequency is Drude's, unscreened. All electrons are taken to have one mean free path λ, which isn't calculated. Correlations that make electrons heavier are left out."], "structure": {"cell": {"a": 3.987, "c": 11.829}, "sites": [["Nb", "2g", 0, 0, 0.3251], ["Pt", "1c", 0.5, 0.5, 0], ["Pt", "2e", 0, 0.5, 0.5], ["Pt", "2h", 0.5, 0.5, 0.3372], ["Pt", "4i", 0, 0.5, 0.1735], ["Ag", "1a", 0, 0, 0]], "relaxed_in": "r²SCAN", "starting_structure": "a calculated one from the Alexandria database"}, "values": {"plasma_frequency_eV": 3.01, "rms_fermi_velocity_1e5_m_per_s": 3.46, "resistivity_times_mean_free_path_1e-16_ohm_m2": 21.3, "lowest_plasma_frequency_eV": 2.7, "highest_plasma_frequency_eV": 3.16, "resistivity_times_mean_free_path_along_best_axis_1e-16_ohm_m2": 20.5, "resistivity_times_mean_free_path_along_worst_axis_1e-16_ohm_m2": 23.2}, "ground_state": {"method": "r²SCAN", "program": "dft", "energy_above_hull_meV_per_atom": 4, "magnetic_order": "none"}, "notes_on_the_results": {"notes": ["The plasma frequency is 3.16 eV in the ab plane and 2.70 along c, with a root mean square of 3.01. On their own k-mesh, these sums have 0.45 states per eV and atom at the Fermi level.", "The resistivity times λ is 20.5 × 10⁻¹⁶ Ω m² in the ab plane and 23.2 along c, with a harmonic mean of 21.3."]}, "run_times": {"this_property": ["r²SCAN single point with band energies (12 atoms, 256 k-points, bands at 50 k-points): 24 s on 4 vCPUs (AMD EPYC).", "r²SCAN single point with band energies, 9 runs (12 atoms, 256 k-points): from 13 s (bands at 288 k-points) to 39 s (bands at 320 k-points) on 16 vCPUs (AMD EPYC), summing to 3.4 min.", "BoltzTraP2, band interpolation and Boltzmann transport, 5 runs (12 atoms): from 3 s (9 bands, 50 irreducible k-points) to 28 s (10 bands, 1,734 irreducible k-points) on 4 vCPUs (AMD EPYC), summing to 46 s.", "Together these used 59 vCPU-minutes."]}}